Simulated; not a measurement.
{"formula": "YAu2Ge2", "space_group": "I4/mmm", "property": "relaxed structure and formation energy", "method": {"name": "r²SCAN", "program": "our DFT code", "known_error": "On alloys and other crystals with few anions or none in our tests, it missed measured formation enthalpies by 0.05 eV per atom and volumes by 1.5% on average. Its competing phases and elements may have used any of our builds. Put on one zero, their energies agreed within 0.13 meV per atom in nine of ten, but about one magnetic run in fifty ended in another state."}, "notes": ["A learned potential took the relaxation's first steps, and DFT finished it. No distortion of lower symmetry was looked for, except any that an order of spins or orbitals brings, so the crystal may be unstable against one.", "The values with spin–orbit coupling rest on a further run, with no atom moved. All the others leave it out. In our tests on six compounds, our DFT code and VASP differed by 0.01 eV per atom on average in the coupling's effect on the formation energy.", "The hull is built from a list of measured and predicted phases of these elements, in the same method. Most of those were relaxed by a learned potential and then loosely by DFT, which in a few left the potential's cell as it was.", "In our tests the cohesive energies of 22 transition metals missed by 0.4 eV per atom on average, and a compound carries its elements' errors in proportion.", "The states at the Fermi level are averaged over about 0.1 eV.", "The formation energy is relative to hcp Y (ferromagnetic in r²SCAN, unlike the real metal; the moments lower that metal by about 40 meV per Y atom), fcc Au and diamond Ge.", "Our list of phases has no other structure of this formula, so none was compared."], "values": {"formation_energy_eV_per_atom": -0.486, "energy_above_hull_meV_per_atom": 93, "cohesive_energy_eV_per_atom": 4.23, "band_gap_eV": 0.0, "states_at_fermi_level_per_eV_per_atom": 0.24, "unenhanced_sommerfeld_coefficient_mJ_per_K2_per_mol_of_atoms": 0.57, "density_g_per_cm3": 10.55, "volume_Å3_per_atom": 19.77, "magnetic_order": "none", "formation_energy_with_spin_orbit_eV_per_atom": -0.499, "band_gap_with_spin_orbit_eV": 0.0, "states_at_fermi_level_with_spin_orbit_per_eV_per_atom": 0.24, "dimensions_of_bonding": 3, "is_polar": false, "nearest_neighbours_Å": {"Ge–Ge": 2.39, "Au–Ge": 2.6, "Y–Ge": 3.29}, "neighbours": {"Y": "8 Ge at 3.29 Å and 8 Au at 3.41 Å", "Au": "4 Ge at 2.60 Å, 4 Au at 3.06 Å and 4 Y at 3.41 Å", "Ge": "1 Ge at 2.39 Å, 4 Au at 2.60 Å and 4 Y at 3.29 Å"}, "lowest_mixture_of_other_formulas": [{"formula": "YAu2Ge", "space_group": "Pnma", "share_of_atoms": 0.8, "formation_energy_eV_per_atom": -0.725, "structure_is_by_analogy": true}, {"formula": "Ge", "share_of_atoms": 0.2}], "energy_above_that_mixture_meV_per_atom": 93}, "structure": {"cell": {"a": 4.334, "c": 10.521}, "sites": [["Y", "2a", 0, 0, 0], ["Au", "4d", 0, 0.5, 0.25], ["Ge", "4e", 0, 0, 0.3862]], "relaxed_in": "r²SCAN", "before_relaxation": {"source": "a calculated one from the Open Quantum Materials Database", "space_group": "I4/mmm", "cell": {"a": 4.377, "c": 10.611}, "sites": [["Y", "2a", 0, 0, 0], ["Au", "4d", 0, 0.5, 0.25], ["Ge", "4e", 0, 0, 0.386]]}}, "notes_on_the_results": {"notes": ["The relaxed crystal is itself among the listed phases, one built by analogy with a form of CeAu₂Ge₂.", "No lower state came from starting with parallel spins."]}, "run_times": {"relaxation_and_ground_state": ["The learned potential PET-MAD, first guess at the structure, which DFT may not use (5 atoms): 11 s on 4 vCPUs (Intel Xeon).", "Our DFT code, r²SCAN single point, 5 runs (5 atoms): from 4 s (864 k-points) to 17 s (400 k-points, spin-polarised, light settings) on 4 vCPUs, summing to 44 s.", "Our DFT code, r²SCAN relaxation, 2 runs (5 atoms): 11 s (864 k-points, 5 steps) and 19 s (400 k-points, 7 steps) on 4 vCPUs.", "Our DFT code, r²SCAN single point with band energies (5 atoms, 512 k-points, bands at 199 k-points): 17 s on 4 vCPUs (Intel Xeon).", "Our DFT code, r²SCAN single point with density of states (5 atoms, 243 k-points, 1,944-point k-mesh for the density of states): 6 s on 4 vCPUs (AMD EPYC).", "Our DFT code, r²SCAN+SOC single point with density of states (5 atoms, 243 k-points, 1,944-point k-mesh for the density of states): 11 s on 16 vCPUs (Intel Xeon).", "Together these used 10 vCPU-minutes."]}}